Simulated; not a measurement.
{"fragment": "CCHCHCCHO", "formula": "C5H3O", "face": "Rh(211)", "about": "Part of a network of reactions for the thermal atomic layer deposition of Rh on itself. The slab was cut from the crystal at rev-vdW-DF2's lattice (a = 3.811 Å), and is 8.4 Å thick, with its lowest 50% of atoms held. It has (111) terraces three atoms wide, between (100) steps. In rev-vdW-DF2's tests of this slab with Cl, CO and an adatom, a finer k-mesh than the energies' moved an energy of adsorption by up to 0.02 eV (1.3%), a wider cell (where the site was the same) by 0.006 eV (0.4%), and more held layers by 0.03 eV (1.7%), where the percentages are of those energies' mean size. The clean slab has no moment in rev-vdW-DF2, but r²SCAN+rVV10 has a magnetic state that is 2 meV an atom lower, which isn't used.", "method": "Plane-wave PAW DFT. rev-vdW-DF2 made the structures and vibrations, from starts that learned potentials proposed, and r²SCAN+rVV10, optB88-vdW and RPBE are single points on those structures. optB88-vdW is close kin to rev-vdW-DF2, so their agreement shows little, and RPBE has no dispersion, so it binds large fragments too weakly. A star marks what is adsorbed. Each fragment is alone in its cell on a clean face, where a film that grows is crowded and rough. Energies are electronic, with no zero-point energy unless they say so. The slab is Rh72, with its lowest 36 atoms held, in a cell of 1.07 nm² by 25 Å, with a dipole correction. Its k-mesh is 2×2 shifted for structures and 3×3 for energies, which are extrapolated from a Gaussian smearing of 0.2 eV. Each energy had a search for lower electronic states. rev-vdW-DF2's also tested for a magnet, and the other methods have spin only where it found one. Free molecules and solids were relaxed in rev-vdW-DF2 too, in cells and meshes of their own, and each method has one cutoff for them and the slab. Atoms count as bonded within 1.22 times the sum of their covalent radii plus 0.1 Å, and hollows of different stacking aren't told apart. Wavenumbers are with the slab held still, so by the reduced mass the stretch of a bond to one of its atoms is too low, by up to about half where that atom is much the lighter.", "search": "The learned potential PET-MAD relaxed 112 starts, which were made by docking it at random sites. It then tried 96 changes to the lowest. Another learned potential relaxed 144 more starts. DFT relaxed 5 of the proposed structures.", "known_errors": ["Against 9 binding energies of H, O and small molecules on Ru, Rh and Ir, derived from measurements, the mean absolute error was 0.33 eV (29% of the mean size) in rev-vdW-DF2, 0.49 (43%) in r²SCAN+rVV10, 0.33 (29%) in optB88-vdW and 0.29 (25%) in RPBE. In rev-vdW-DF2, all of them were too strong. RPBE's error is mostly that of NH₃ and two alkanes, which it binds too weakly or not at all. In rev-vdW-DF2, 7 differences between them of over 0.2 eV (0.61 on average) were 25% off, and 100% had the right sign. So rev-vdW-DF2 missed our pass mark (0.2 eV and 25%, with differences under 50% off and 85% right in sign). Trends between faces are barely tested. No measured case had a halogen, a precursor or a large ligand, or was on Mo or a compound.", "A random 75 early fragments were searched again, about three times as hard and from another seed. In rev-vdW-DF2 that found a state over 0.1 eV lower (3% of a mean formation energy) in 6 of them, by at most 0.8 eV. The larger ones among them had had about 50 to 65 starts on PET-MAD, where later ones have 112."], "first_starts_that_became_something_else_on_PET-MAD": {"cyclo[C(CHO)CCHCH]*": 2, "CCHCHCCO* + H*": 1}, "formation_energy_eV": {"reaction": "5 CH4(g) + H2O(g) → CCHCHCCHO* + 9.5 H2(g)", "rev-vdW-DF2": 4.76, "r²SCAN+rVV10": 5.2, "optB88-vdW": 4.84, "RPBE": 6.99, "range": "2.23 eV, 41% of their mean size (0.44 eV without RPBE)", "signs": "agree"}, "in_rev-vdW-DF2": {"bonded": "C to 3 Rh; C to 1 Rh (×3); C to 2 Rh; O to 1 Rh", "bonds_to_the_slab_Å": {"C1–Rh(s)": [1.99, 1.99, 2.0], "C2–Rh(s)": [2.32], "C4–Rh(s)": [2.3], "C6–Rh(s)": [2.05, 2.07], "C7–Rh(s)": [2.31], "O9–Rh(s)": [2.03]}, "own_bonds_Å": {"C1–C2": 1.44, "C2–H3": 1.1, "C2–C4": 1.43, "C4–H5": 1.1, "C4–C6": 1.46, "C6–C7": 1.45, "C7–H8": 1.11, "C7–O9": 1.3}, "bader_charge_e": -0.88, "bader_charges_e": {"C1": -0.33, "C2": -0.06, "H3": 0.07, "C4": -0.08, "H5": 0.04, "C6": -0.18, "C7": 0.64, "H8": 0.05, "O9": -1.03}, "work_function_eV": {"clean": 5.15, "with_it": 4.75}, "d_band_centre_of_the_bonded_atoms_when_clean_eV": -1.75, "largest_move_of_a_slab_atom_Å": 0.26, "wavenumbers_cm-1": "110 168 252 265 327 359 388 421 458 492 542 566 700 759 830 864 994 1085 1105 1171 1264 1329 1348 1369 2901 3007 3030", "poses_and_their_eV_above_it_on_the_structures_mesh": [["C to 3 Rh; C to 1 Rh (×3); C to 2 Rh; O to 1 Rh", 0.0], ["C to 3 Rh; C to 1 Rh (×2); C to 2 Rh; O to 1 Rh", 0.15], ["C to 3 Rh; C to 1 Rh; C to 2 Rh (×2); O to 1 Rh", 0.18], ["C to 4 Rh; C to 1 Rh (×3); C to 3 Rh; O to 1 Rh", 0.23], ["C to 3 Rh; C to 1 Rh (×3); C to 2 Rh; O to 1 Rh", 0.44]], "structure_Å": "C1 0.00 0.00 0.20; C2 -0.69 -0.79 1.18; H3 -0.09 -1.37 1.89; C4 -2.07 -0.57 1.50; H5 -2.39 -0.93 2.49; C6 -2.94 0.41 0.86; C7 -4.12 0.73 1.65; H8 -4.19 0.25 2.64; O9 -4.99 1.67 1.42; Rh(s) -0.67 -0.81 -1.50; Rh(s) -0.31 1.79 -0.61; Rh(s) 1.80 0.04 -0.63; Rh(s) -1.97 -2.41 0.12; Rh(s) -2.77 0.94 -1.11; Rh(s) -4.29 -0.94 0.05; Rh(s) -6.26 0.90 0.04"}, "run_times": ["a search for a fragment's poses with the learned potential PET-MAD (81 atoms): 558 s on 16 vCPUs (Intel Xeon).", "relaxations with a learned potential, and not DFT (81 atoms): 20 s on one shared H100.", "rev-vdW-DF2 relaxation of a slab, 6 runs (72 to 81 atoms): 34 to 682 s each on 16 vCPUs (AMD EPYC, Intel Xeon).", "rev-vdW-DF2 single point on a slab, with a search for lower electronic states, 3 runs (72 to 81 atoms): 25 to 625 s each on 16 vCPUs (AMD EPYC, Intel Xeon).", "r²SCAN+rVV10 single point on a slab, with a search for lower electronic states, 2 runs (72 to 81 atoms): 122 to 570 s each on 16 vCPUs (AMD EPYC, Intel Xeon).", "optB88-vdW single point on a slab, with a search for lower electronic states, 2 runs (72 to 81 atoms): 38 to 108 s each on 16 vCPUs (AMD EPYC).", "RPBE single point on a slab, with a search for lower electronic states, 2 runs (72 to 81 atoms): 29 to 68 s each on 16 vCPUs (AMD EPYC, Intel Xeon).", "rev-vdW-DF2 force constants of an adsorbate by finite differences in the DFT code, 2 runs (81 atoms): 1,067 to 1,122 s each on 16 vCPUs (Intel Xeon)."]}